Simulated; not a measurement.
{"material": "amorphous La₀.₇Si₀.₃O₁N₀.₄₃ on GaN", "family": "amorphous insulators on GaN and silicon carbide", "design": {"channel": "GaN", "host": "La", "guest": "Si", "share": 0.3, "nitrogen": 0.3}, "what": "one periodic stack of amorphous La₀.₇Si₀.₃O₁N₀.₄₃ and GaN(0001), with two interfaces", "formula": "Ga120La31H18N141O50Si13", "method": "Quenched from the melt with the learned potential PET-MAD, and partly relaxed in r²SCAN with the channel's inner planes held. The barriers use this stack's line-up, HSE06 edges for the channel, and dielectric-dependent PBE0 edges for the vibrating glass. The channel is two mirrored halves, whose backs are capped with hydrogen and face each other across a gap.", "check_against_measurements": {"summary": "Barriers for holes were compared with 18 photoemission values from three groups, mostly of simple oxides on GaN. A change of insulator within one group's values was 0.63 eV off, against 1.03 eV for predicting no change, but among the metal oxides alone it was hardly better than predicting no change. Barriers for electrons failed the same check (1.6 eV off, no better than no change), and oxynitrides, the interface's own dipole and the other properties are unchecked.", "properties": {"barrier for holes": {"bar": "missed, with an error in a change of 0.63 eV, where 0.5 was allowed and predicting no change gives 1.03", "least_change_taken_as_resolved": "0.65 eV"}}, "failed": {"barrier for electrons": "an error in a change of 1.63 eV, against a bar of 0.50 and 1.60 for predicting no change"}}, "known_limit": "Against 12 measured cases on GaN and SiC, ten of this method's conduction edges were within about 0.8 eV, as often high as low. MgO's was about 3 eV too low, and that of an oxide of Al and Ti 1.5 eV too high. So a change in the barrier for electrons between insulators was no better than predicting none.", "caveats": ["By our own rule, a cell is partly crystallised if its cations' strongest Bragg peak is over half a perfect crystal's. Glassy ones have 0.15 to 0.4 of it, and some lie between.", "The hybrid's gaps of these glasses can miss those of real films by about 2 eV either way. Silica's is 9.9 eV against a measured 8.9 (Afanas'ev and Stesmans, 2000), and MgO's barriers on GaN are 2.3 eV for holes and 0.1 for electrons, against a measured 1.2 and 2.8 (Supardan and colleagues, 2019)."], "against_photoemission": "This very pair wasn't compared. In the check's La₂O₃ on GaN, the barrier for holes is 0.97 eV below one group's measured value. Nitrogen moves the valence edge, and this design may miss by another amount.", "quench_ps": 13.8, "partly_crystallised": false, "strongest_bragg_peak_of_the_cations": 0.215, "barriers_ev": {"electrons": 1.281, "holes": -0.346}, "r2scan_gap_at_one_k_point_ev": 1.701, "largest_force_left_ev_angstrom": 0.288, "structure_from_learned_potential": {"lattice_angstrom": [[9.567, 5.524, 0.0], [-9.567, 5.524, 0.0], [0.0, 0.0, 48.79]], "sites_fractional": [["Ga", 0.9979, 0.4955, 0.5649], ["Ga", 0.1744, 0.8329, 0.5776], ["Ga", 0.9998, 0.0031, 0.5748], ["Ga", 0.1667, 0.3418, 0.576], ["Ga", 0.3303, 0.6646, 0.5686], ["Ga", 0.3359, 0.1727, 0.5773], ["Ga", 0.4981, 0.5027, 0.576], ["Ga", 0.6596, 0.8354, 0.5774], ["Ga", 0.5023, 0.0103, 0.5734], ["Ga", 0.6706, 0.3353, 0.5767], ["Ga", 0.8357, 0.6726, 0.5756], ["Ga", 0.8316, 0.1648, 0.5721], ["N", 0.1648, 0.6654, 0.5602], ["N", 0.3327, 0.004, 0.5622], ["N", 0.168, 0.1739, 0.563], ["N", 0.3359, 0.5019, 0.5604], ["N", 0.4952, 0.8363, 0.5621], ["N", 0.5042, 0.3387, 0.5633], ["N", 0.6658, 0.6699, 0.5635], ["N", 0.8285, 0.9955, 0.5618], ["N", 0.6685, 0.1712, 0.56], ["N", 0.8339, 0.5045, 0.5615], ["N", 0.0064, 0.8361, 0.563], ["N", 0.9985, 0.3295, 0.5597], ["Ga", 0.1676, 0.6694, 0.5197], ["Ga", 0.3328, 0.0011, 0.5222], ["Ga", 0.1674, 0.1673, 0.5226], ["Ga", 0.3339, 0.4984, 0.5207], ["Ga", 0.5018, 0.8355, 0.5212], ["Ga", 0.5001, 0.3334, 0.5228], ["Ga", 0.6661, 0.6671, 0.5227], ["Ga", 0.8328, 0.9984, 0.5218], ["Ga", 0.6668, 0.1678, 0.5209], ["Ga", 0.8299, 0.5002, 0.5208], ["Ga", 0.0013, 0.8339, 0.5226], ["Ga", 0.0003, 0.3302, 0.5199], ["N", 0.0, 0.5, 0.5087], ["N", 0.1667, 0.8333, 0.5087], ["N", 0.0, 0.0, 0.5087], ["N", 0.1667, 0.3333, 0.5087], ["N", 0.3333, 0.6667, 0.5087], ["N", 0.3333, 0.1667, 0.5087], ["N", 0.5, 0.5, 0.5087], ["N", 0.6667, 0.8333, 0.5087], ["N", 0.5, 0.0, 0.5087], ["N", 0.6667, 0.3333, 0.5087], ["N", 0.8333, 0.6667, 0.5087], ["N", 0.8333, 0.1667, 0.5087], ["Ga", 0.0, 0.5, 0.4686], ["Ga", 0.1667, 0.8333, 0.4686], ["Ga", 0.0, 0.0, 0.4686], ["Ga", 0.1667, 0.3333, 0.4686], ["Ga", 0.3333, 0.6667, 0.4686], ["Ga", 0.3333, 0.1667, 0.4686], ["Ga", 0.5, 0.5, 0.4686], ["Ga", 0.6667, 0.8333, 0.4686], ["Ga", 0.5, 0.0, 0.4686], ["Ga", 0.6667, 0.3333, 0.4686], ["Ga", 0.8333, 0.6667, 0.4686], ["Ga", 0.8333, 0.1667, 0.4686], ["N", 0.1667, 0.6667, 0.4555], ["N", 0.3333, 1.0, 0.4555], ["N", 0.1667, 0.1667, 0.4555], ["N", 0.3333, 0.5, 0.4555], ["N", 0.5, 0.8333, 0.4555], ["N", 0.5, 0.3333, 0.4555], ["N", 0.6667, 0.6667, 0.4555], ["N", 0.8333, 1.0, 0.4555], ["N", 0.6667, 0.1667, 0.4555], ["N", 0.8333, 0.5, 0.4555], ["N", 0.0, 0.8333, 0.4555], ["N", 1.0, 0.3333, 0.4555], ["Ga", 0.1667, 0.6667, 0.4154], ["Ga", 0.3333, 1.0, 0.4154], ["Ga", 0.1667, 0.1667, 0.4154], ["Ga", 0.3333, 0.5, 0.4154], ["Ga", 0.5, 0.8333, 0.4154], ["Ga", 0.5, 0.3333, 0.4154], ["Ga", 0.6667, 0.6667, 0.4154], ["Ga", 0.8333, 1.0, 0.4154], ["Ga", 0.6667, 0.1667, 0.4154], ["Ga", 0.8333, 0.5, 0.4154], ["Ga", 0.0, 0.8333, 0.4154], ["Ga", 1.0, 0.3333, 0.4154], ["N", 0.0, 0.5, 0.4023], ["N", 0.1667, 0.8333, 0.4023], ["N", 0.0, 0.0, 0.4023], ["N", 0.1667, 0.3333, 0.4023], ["N", 0.3333, 0.6667, 0.4023], ["N", 0.3333, 0.1667, 0.4023], ["N", 0.5, 0.5, 0.4023], ["N", 0.6667, 0.8333, 0.4023], ["N", 0.5, 0.0, 0.4023], ["N", 0.6667, 0.3333, 0.4023], ["N", 0.8333, 0.6667, 0.4023], ["N", 0.8333, 0.1667, 0.4023], ["Ga", 0.0, 0.5, 0.3621], ["Ga", 0.1667, 0.8333, 0.3621], ["Ga", 0.0, 0.0, 0.3621], ["Ga", 0.1667, 0.3333, 0.3621], ["Ga", 0.3333, 0.6667, 0.3621], ["Ga", 0.3333, 0.1667, 0.3621], ["Ga", 0.5, 0.5, 0.3621], ["Ga", 0.6667, 0.8333, 0.3621], ["Ga", 0.5, 0.0, 0.3621], ["Ga", 0.6667, 0.3333, 0.3621], ["Ga", 0.8333, 0.6667, 0.3621], ["Ga", 0.8333, 0.1667, 0.3621], ["N", 0.1667, 0.6667, 0.349], ["N", 0.3333, 1.0, 0.349], ["N", 0.1667, 0.1667, 0.349], ["N", 0.3333, 0.5, 0.349], ["N", 0.5, 0.8333, 0.349], ["N", 0.5, 0.3333, 0.349], ["N", 0.6667, 0.6667, 0.349], ["N", 0.8333, 1.0, 0.349], ["N", 0.6667, 0.1667, 0.349], ["N", 0.8333, 0.5, 0.349], ["N", 0.0, 0.8333, 0.349], ["N", 1.0, 0.3333, 0.349], ["H", 0.3333, 1.0, 0.3281], ["H", 0.1667, 0.1667, 0.3281], ["H", 0.3333, 0.5, 0.3281], ["H", 0.5, 0.8333, 0.3281], ["H", 0.6667, 0.6667, 0.3281], ["H", 0.6667, 0.1667, 0.3281], ["H", 0.8333, 0.5, 0.3281], ["H", 0.0, 0.8333, 0.3281], ["H", 1.0, 0.3333, 0.3281], ["Ga", 0.0061, 0.4974, 0.0012], ["Ga", 0.1652, 0.8286, 0.0007], ["Ga", 0.001, 0.9973, 0.0021], ["Ga", 0.1628, 0.3216, 0.9933], ["Ga", 0.334, 0.6664, 0.0018], ["Ga", 0.3297, 0.1582, 0.9983], ["Ga", 0.4982, 0.4972, 0.0071], ["Ga", 0.6692, 0.8356, 0.9999], ["Ga", 0.4981, 0.9946, 0.9985], ["Ga", 0.6656, 0.3317, 0.998], ["Ga", 0.8341, 0.6627, 0.0028], ["Ga", 0.8278, 0.166, 0.0007], ["N", 0.168, 0.6652, 0.0145], ["N", 0.3335, 0.9963, 0.0135], ["N", 0.1683, 0.1666, 0.0127], ["N", 0.3278, 0.4935, 0.0113], ["N", 0.5025, 0.8311, 0.0136], ["N", 0.4977, 0.3286, 0.012], ["N", 0.6662, 0.6644, 0.014], ["N", 0.8345, 0.0016, 0.0138], ["N", 0.6599, 0.1649, 0.0129], ["N", 0.8336, 0.4946, 0.0126], ["N", 0.9996, 0.8283, 0.0148], ["N", 0.0029, 0.3285, 0.0121], ["Ga", 0.1665, 0.6672, 0.0539], ["Ga", 0.3338, 0.9996, 0.053], ["Ga", 0.1675, 0.1679, 0.0525], ["Ga", 0.3297, 0.4982, 0.0532], ["Ga", 0.5009, 0.8342, 0.0533], ["Ga", 0.4997, 0.33, 0.0534], ["Ga", 0.6679, 0.6684, 0.0544], ["Ga", 0.8338, 0.0008, 0.0535], ["Ga", 0.6653, 0.1659, 0.0529], ["Ga", 0.8333, 0.4984, 0.0532], ["Ga", 0.0011, 0.8334, 0.0542], ["Ga", 0.0011, 0.332, 0.0524], ["N", 0.0, 0.5, 0.0664], ["N", 0.1667, 0.8333, 0.0664], ["N", 0.0, 0.0, 0.0664], ["N", 0.1667, 0.3333, 0.0664], ["N", 0.3333, 0.6667, 0.0664], ["N", 0.3333, 0.1667, 0.0664], ["N", 0.5, 0.5, 0.0664], ["N", 0.6667, 0.8333, 0.0664], ["N", 0.5, 0.0, 0.0664], ["N", 0.6667, 0.3333, 0.0664], ["N", 0.8333, 0.6667, 0.0664], ["N", 0.8333, 0.1667, 0.0664], ["Ga", 0.0, 0.5, 0.1065], ["Ga", 0.1667, 0.8333, 0.1065], ["Ga", 0.0, 0.0, 0.1065], ["Ga", 0.1667, 0.3333, 0.1065], ["Ga", 0.3333, 0.6667, 0.1065], ["Ga", 0.3333, 0.1667, 0.1065], ["Ga", 0.5, 0.5, 0.1065], ["Ga", 0.6667, 0.8333, 0.1065], ["Ga", 0.5, 0.0, 0.1065], ["Ga", 0.6667, 0.3333, 0.1065], ["Ga", 0.8333, 0.6667, 0.1065], ["Ga", 0.8333, 0.1667, 0.1065], ["N", 0.1667, 0.6667, 0.1196], ["N", 0.3333, 1.0, 0.1196], ["N", 0.1667, 0.1667, 0.1196], ["N", 0.3333, 0.5, 0.1196], ["N", 0.5, 0.8333, 0.1196], ["N", 0.5, 0.3333, 0.1196], ["N", 0.6667, 0.6667, 0.1196], ["N", 0.8333, 1.0, 0.1196], ["N", 0.6667, 0.1667, 0.1196], ["N", 0.8333, 0.5, 0.1196], ["N", 0.0, 0.8333, 0.1196], ["N", 1.0, 0.3333, 0.1196], ["Ga", 0.1667, 0.6667, 0.1597], ["Ga", 0.3333, 1.0, 0.1597], ["Ga", 0.1667, 0.1667, 0.1597], ["Ga", 0.3333, 0.5, 0.1597], ["Ga", 0.5, 0.8333, 0.1597], ["Ga", 0.5, 0.3333, 0.1597], ["Ga", 0.6667, 0.6667, 0.1597], ["Ga", 0.8333, 1.0, 0.1597], ["Ga", 0.6667, 0.1667, 0.1597], ["Ga", 0.8333, 0.5, 0.1597], ["Ga", 0.0, 0.8333, 0.1597], ["Ga", 1.0, 0.3333, 0.1597], ["N", 0.0, 0.5, 0.1728], ["N", 0.1667, 0.8333, 0.1728], ["N", 0.0, 0.0, 0.1728], ["N", 0.1667, 0.3333, 0.1728], ["N", 0.3333, 0.6667, 0.1728], ["N", 0.3333, 0.1667, 0.1728], ["N", 0.5, 0.5, 0.1728], ["N", 0.6667, 0.8333, 0.1728], ["N", 0.5, 0.0, 0.1728], ["N", 0.6667, 0.3333, 0.1728], ["N", 0.8333, 0.6667, 0.1728], ["N", 0.8333, 0.1667, 0.1728], ["Ga", 0.0, 0.5, 0.2129], ["Ga", 0.1667, 0.8333, 0.2129], ["Ga", 0.0, 0.0, 0.2129], ["Ga", 0.1667, 0.3333, 0.2129], ["Ga", 0.3333, 0.6667, 0.2129], ["Ga", 0.3333, 0.1667, 0.2129], ["Ga", 0.5, 0.5, 0.2129], ["Ga", 0.6667, 0.8333, 0.2129], ["Ga", 0.5, 0.0, 0.2129], ["Ga", 0.6667, 0.3333, 0.2129], ["Ga", 0.8333, 0.6667, 0.2129], ["Ga", 0.8333, 0.1667, 0.2129], ["N", 0.1667, 0.6667, 0.226], ["N", 0.3333, 1.0, 0.226], ["N", 0.1667, 0.1667, 0.226], ["N", 0.3333, 0.5, 0.226], ["N", 0.5, 0.8333, 0.226], ["N", 0.5, 0.3333, 0.226], ["N", 0.6667, 0.6667, 0.226], ["N", 0.8333, 1.0, 0.226], ["N", 0.6667, 0.1667, 0.226], ["N", 0.8333, 0.5, 0.226], ["N", 0.0, 0.8333, 0.226], ["N", 1.0, 0.3333, 0.226], ["H", 0.3333, 1.0, 0.247], ["H", 0.1667, 0.1667, 0.247], ["H", 0.3333, 0.5, 0.247], ["H", 0.5, 0.8333, 0.247], ["H", 0.6667, 0.6667, 0.247], ["H", 0.6667, 0.1667, 0.247], ["H", 0.8333, 0.5, 0.247], ["H", 0.0, 0.8333, 0.247], ["H", 1.0, 0.3333, 0.247], ["N", 0.3066, 0.1301, 0.9599], ["Si", 0.6513, 0.8283, 0.7409], ["Si", 0.1554, 0.8024, 0.6878], ["N", 0.9445, 0.3464, 0.9129], ["O", 0.0314, 0.8867, 0.7991], ["La", 0.4718, 0.2298, 0.8453], ["O", 0.6997, 0.1422, 0.6551], ["N", 0.1183, 0.1294, 0.7345], ["O", 0.8458, 0.2773, 0.7463], ["O", 0.301, 0.9745, 0.8431], ["La", 0.0166, 0.2126, 0.6439], ["O", 0.9759, 0.0115, 0.6669], ["La", 0.0505, 0.2732, 0.7561], ["O", 0.0294, 0.3431, 0.6829], ["O", 0.326, 0.7879, 0.9186], ["O", 0.5947, 0.4753, 0.7726], ["N", 0.8737, 0.6195, 0.829], ["O", 0.3379, 0.1713, 0.6147], ["La", 0.1408, 0.7594, 0.818], ["N", 0.2442, 0.4462, 0.8087], ["N", 0.8142, 0.4623, 0.6658], ["O", 0.4027, 0.5103, 0.9125], ["O", 0.0966, 0.1744, 0.7954], ["O", 0.8398, 0.828, 0.9199], ["N", 0.3495, 0.7163, 0.8263], ["La", 0.9456, 0.9368, 0.7116], ["O", 0.0764, 0.5084, 0.8403], ["La", 0.6126, 0.5288, 0.7237], ["O", 0.6662, 0.3501, 0.9596], ["Si", 0.3151, 0.4728, 0.6304], ["La", 0.9255, 0.1299, 0.936], ["Si", 0.8465, 0.6122, 0.6822], ["La", 0.2546, 0.5054, 0.6935], ["O", 0.9889, 0.0013, 0.6123], ["N", 0.7098, 0.6415, 0.6762], ["O", 0.8313, 0.6738, 0.9638], ["O", 0.3472, 0.6165, 0.647], ["N", 0.1754, 0.8339, 0.9603], ["La", 0.8882, 0.2942, 0.8694], ["O", 0.8364, 0.6609, 0.6135], ["O", 0.6878, 0.0218, 0.906], ["O", 0.4601, 0.4986, 0.6142], ["Si", 0.5106, 0.3076, 0.7823], ["N", 0.6122, 0.2592, 0.801], ["La", 0.5783, 0.4083, 0.6473], ["Si", 0.1583, 0.9776, 0.9513], ["O", 0.762, 0.7691, 0.7457], ["O", 0.7282, 0.3621, 0.86], ["O", 0.7969, 0.168, 0.9635], ["O", 0.7342, 0.7945, 0.8281], ["La", 0.5983, 0.8721, 0.8427], ["O", 0.1899, 0.6765, 0.6923], ["O", 0.6226, 0.827, 0.6142], ["La", 0.2712, 0.9181, 0.8872], ["Si", 0.9817, 0.8551, 0.9032], ["La", 0.2065, 0.0592, 0.7716], ["O", 0.1952, 0.2193, 0.8448], ["O", 0.3249, 0.6833, 0.9636], ["Si", 0.8422, 0.8212, 0.9546], ["Si", 0.4369, 0.5399, 0.8797], ["O", 0.5985, 0.8687, 0.7694], ["O", 0.1435, 0.8661, 0.7177], ["La", 0.7884, 0.8153, 0.6407], ["O", 0.5753, 0.1162, 0.7137], ["N", 0.1666, 0.4093, 0.6112], ["N", 0.7052, 0.8383, 0.9624], ["N", 0.4499, 0.1984, 0.754], ["O", 0.9276, 0.5783, 0.7776], ["O", 0.8306, 0.1724, 0.6101], ["O", 0.5105, 0.686, 0.7292], ["O", 0.4346, 0.1425, 0.8969], ["La", 0.4142, 0.8494, 0.6395], ["O", 0.5569, 0.7058, 0.8773], ["La", 0.7977, 0.6961, 0.7913], ["Si", 0.3216, 0.8243, 0.9518], ["N", 0.1336, 0.9887, 0.9158], ["La", 0.7654, 0.6148, 0.8655], ["La", 0.7919, 0.2744, 0.6961], ["O", 0.2906, 0.9326, 0.6719], ["La", 0.3669, 0.6554, 0.7773], ["N", 0.3682, 0.2698, 0.8024], ["La", 0.9741, 0.0152, 0.8339], ["La", 0.1784, 0.4977, 0.93], ["La", 0.5645, 0.8029, 0.9251], ["La", 0.0618, 0.6283, 0.7417], ["O", 0.7428, 0.9661, 0.7224], ["N", 0.7075, 0.3343, 0.6142], ["O", 0.8523, 0.5844, 0.7157], ["La", 0.8457, 0.4143, 0.8118], ["O", 0.2888, 0.5096, 0.866], ["Si", 0.6949, 0.1796, 0.6232], ["N", 0.4807, 0.9596, 0.9596], ["O", 0.1923, 0.5024, 0.7413], ["O", 0.4985, 0.3457, 0.6918], ["Si", 0.2363, 0.2914, 0.8144], ["La", 0.3793, 0.1295, 0.7093], ["La", 0.8757, 0.5134, 0.9373], ["O", 0.8109, 0.0896, 0.841], ["O", 0.2795, 0.3619, 0.6559], ["La", 0.6214, 0.1121, 0.7594], ["O", 0.235, 0.7644, 0.774], ["N", 0.0012, 0.9612, 0.9636], ["La", 0.6084, 0.152, 0.9328], ["N", 0.1612, 0.3088, 0.9534], ["O", 0.5464, 0.0452, 0.6108], ["N", 0.2088, 0.8079, 0.6148], ["O", 0.9749, 0.7032, 0.9021], ["O", 0.962, 0.882, 0.8715], ["La", 0.9677, 0.5648, 0.6313], ["Si", 0.2417, 0.5461, 0.8356], ["La", 0.1672, 0.9845, 0.636], ["O", 0.5006, 0.4472, 0.8674], ["O", 0.0294, 0.5134, 0.9638], ["N", 0.0053, 0.7477, 0.6691], ["La", 0.3274, 0.2602, 0.9234]]}, "structure_after_r2scan": {"lattice_angstrom": [[9.567, 5.524, 0.0], [-9.567, 5.524, 0.0], [0.0, 0.0, 48.79]], "sites_fractional": [["Ga", 0.9978, 0.4974, 0.5653], ["Ga", 0.1787, 0.8321, 0.577], ["Ga", 0.9992, 0.0057, 0.5753], ["Ga", 0.174, 0.3531, 0.5755], ["Ga", 0.3142, 0.6497, 0.577], ["Ga", 0.3378, 0.175, 0.5772], ["Ga", 0.4998, 0.505, 0.5755], ["Ga", 0.6565, 0.835, 0.5778], ["Ga", 0.5018, 0.0067, 0.5734], ["Ga", 0.6711, 0.3356, 0.577], ["Ga", 0.8376, 0.6746, 0.5759], ["Ga", 0.8333, 0.1661, 0.5728], ["N", 0.164, 0.6648, 0.56], ["N", 0.3348, 0.0065, 0.562], ["N", 0.1687, 0.1778, 0.5637], ["N", 0.3413, 0.5054, 0.5596], ["N", 0.4871, 0.8281, 0.5636], ["N", 0.5056, 0.34, 0.5633], ["N", 0.6684, 0.6724, 0.5636], ["N", 0.8276, 0.9966, 0.562], ["N", 0.6699, 0.1712, 0.5602], ["N", 0.8333, 0.5053, 0.5615], ["N", 0.0085, 0.8394, 0.5633], ["N", 0.9999, 0.3313, 0.5602], ["Ga", 0.1695, 0.6694, 0.5204], ["Ga", 0.3334, 0.0014, 0.5223], ["Ga", 0.1677, 0.1684, 0.5231], ["Ga", 0.3347, 0.5011, 0.521], ["Ga", 0.4982, 0.8319, 0.5229], ["Ga", 0.5002, 0.3339, 0.5229], ["Ga", 0.6664, 0.6676, 0.5229], ["Ga", 0.8321, 0.9982, 0.5221], ["Ga", 0.6669, 0.1675, 0.5213], ["Ga", 0.8302, 0.5005, 0.5211], ["Ga", 0.002, 0.8343, 0.5229], ["Ga", 0.0004, 0.3305, 0.5203], ["N", 0.0, 0.5, 0.5087], ["N", 0.1667, 0.8333, 0.5087], ["N", 0.0, 0.0, 0.5087], ["N", 0.1667, 0.3333, 0.5087], ["N", 0.3333, 0.6667, 0.5087], ["N", 0.3333, 0.1667, 0.5087], ["N", 0.5, 0.5, 0.5087], ["N", 0.6667, 0.8333, 0.5087], ["N", 0.5, 0.0, 0.5087], ["N", 0.6667, 0.3333, 0.5087], ["N", 0.8333, 0.6667, 0.5087], ["N", 0.8333, 0.1667, 0.5087], ["Ga", 0.0, 0.5, 0.4686], ["Ga", 0.1667, 0.8333, 0.4686], ["Ga", 0.0, 0.0, 0.4686], ["Ga", 0.1667, 0.3333, 0.4686], ["Ga", 0.3333, 0.6667, 0.4686], ["Ga", 0.3333, 0.1667, 0.4686], ["Ga", 0.5, 0.5, 0.4686], ["Ga", 0.6667, 0.8333, 0.4686], ["Ga", 0.5, 0.0, 0.4686], ["Ga", 0.6667, 0.3333, 0.4686], ["Ga", 0.8333, 0.6667, 0.4686], ["Ga", 0.8333, 0.1667, 0.4686], ["N", 0.1667, 0.6667, 0.4555], ["N", 0.3333, 1.0, 0.4555], ["N", 0.1667, 0.1667, 0.4555], ["N", 0.3333, 0.5, 0.4555], ["N", 0.5, 0.8333, 0.4555], ["N", 0.5, 0.3333, 0.4555], ["N", 0.6667, 0.6667, 0.4555], ["N", 0.8333, 1.0, 0.4555], ["N", 0.6667, 0.1667, 0.4555], ["N", 0.8333, 0.5, 0.4555], ["N", 0.0, 0.8333, 0.4555], ["N", 1.0, 0.3333, 0.4555], ["Ga", 0.1667, 0.6667, 0.4154], ["Ga", 0.3333, 1.0, 0.4154], ["Ga", 0.1667, 0.1667, 0.4154], ["Ga", 0.3333, 0.5, 0.4154], ["Ga", 0.5, 0.8333, 0.4154], ["Ga", 0.5, 0.3333, 0.4154], ["Ga", 0.6667, 0.6667, 0.4154], ["Ga", 0.8333, 1.0, 0.4154], ["Ga", 0.6667, 0.1667, 0.4154], ["Ga", 0.8333, 0.5, 0.4154], ["Ga", 0.0, 0.8333, 0.4154], ["Ga", 1.0, 0.3333, 0.4154], ["N", 0.0, 0.5, 0.4023], ["N", 0.1667, 0.8333, 0.4023], ["N", 0.0, 0.0, 0.4023], ["N", 0.1667, 0.3333, 0.4023], ["N", 0.3333, 0.6667, 0.4023], ["N", 0.3333, 0.1667, 0.4023], ["N", 0.5, 0.5, 0.4023], ["N", 0.6667, 0.8333, 0.4023], ["N", 0.5, 0.0, 0.4023], ["N", 0.6667, 0.3333, 0.4023], ["N", 0.8333, 0.6667, 0.4023], ["N", 0.8333, 0.1667, 0.4023], ["Ga", 0.0, 0.5, 0.3621], ["Ga", 0.1667, 0.8333, 0.3621], ["Ga", 0.0, 0.0, 0.3621], ["Ga", 0.1667, 0.3333, 0.3621], ["Ga", 0.3333, 0.6667, 0.3621], ["Ga", 0.3333, 0.1667, 0.3621], ["Ga", 0.5, 0.5, 0.3621], ["Ga", 0.6667, 0.8333, 0.3621], ["Ga", 0.5, 0.0, 0.3621], ["Ga", 0.6667, 0.3333, 0.3621], ["Ga", 0.8333, 0.6667, 0.3621], ["Ga", 0.8333, 0.1667, 0.3621], ["N", 0.1667, 0.6667, 0.349], ["N", 0.3333, 1.0, 0.349], ["N", 0.1667, 0.1667, 0.349], ["N", 0.3333, 0.5, 0.349], ["N", 0.5, 0.8333, 0.349], ["N", 0.5, 0.3333, 0.349], ["N", 0.6667, 0.6667, 0.349], ["N", 0.8333, 1.0, 0.349], ["N", 0.6667, 0.1667, 0.349], ["N", 0.8333, 0.5, 0.349], ["N", 0.0, 0.8333, 0.349], ["N", 1.0, 0.3333, 0.349], ["H", 0.3333, 1.0, 0.3281], ["H", 0.1667, 0.1667, 0.3281], ["H", 0.3333, 0.5, 0.3281], ["H", 0.5, 0.8333, 0.3281], ["H", 0.6667, 0.6667, 0.3281], ["H", 0.6667, 0.1667, 0.3281], ["H", 0.8333, 0.5, 0.3281], ["H", 0.0, 0.8333, 0.3281], ["H", 1.0, 0.3333, 0.3281], ["Ga", 0.0046, 0.4975, 0.0008], ["Ga", 0.1641, 0.829, 0.0005], ["Ga", 0.0008, 0.9974, 0.0015], ["Ga", 0.1601, 0.3196, 0.993], ["Ga", 0.3333, 0.6671, 0.0019], ["Ga", 0.3284, 0.1574, 0.9972], ["Ga", 0.4983, 0.4973, 0.0068], ["Ga", 0.6697, 0.8348, 0.0005], ["Ga", 0.4977, 0.9947, 0.9985], ["Ga", 0.6656, 0.3308, 0.9973], ["Ga", 0.8342, 0.6619, 0.0028], ["Ga", 0.8278, 0.1648, 0.9999], ["N", 0.167, 0.6653, 0.0144], ["N", 0.3329, 0.9968, 0.0134], ["N", 0.1681, 0.1659, 0.0125], ["N", 0.3277, 0.4939, 0.0112], ["N", 0.5025, 0.831, 0.0138], ["N", 0.4973, 0.3279, 0.0116], ["N", 0.6664, 0.6631, 0.0144], ["N", 0.8353, 0.002, 0.0139], ["N", 0.6608, 0.1647, 0.0126], ["N", 0.8324, 0.4936, 0.0127], ["N", 0.9992, 0.8285, 0.0148], ["N", 0.0015, 0.3285, 0.012], ["Ga", 0.1661, 0.6672, 0.0537], ["Ga", 0.3337, 0.9999, 0.0527], ["Ga", 0.1674, 0.1678, 0.0522], ["Ga", 0.3295, 0.4982, 0.053], ["Ga", 0.5008, 0.8343, 0.0533], ["Ga", 0.4995, 0.3296, 0.053], ["Ga", 0.6679, 0.6681, 0.0544], ["Ga", 0.8341, 0.0012, 0.0533], ["Ga", 0.6655, 0.166, 0.0525], ["Ga", 0.8331, 0.4982, 0.053], ["Ga", 0.001, 0.8336, 0.054], ["Ga", 0.0008, 0.3319, 0.0521], ["N", 0.0, 0.5, 0.0664], ["N", 0.1667, 0.8333, 0.0664], ["N", 0.0, 0.0, 0.0664], ["N", 0.1667, 0.3333, 0.0664], ["N", 0.3333, 0.6667, 0.0664], ["N", 0.3333, 0.1667, 0.0664], ["N", 0.5, 0.5, 0.0664], ["N", 0.6667, 0.8333, 0.0664], ["N", 0.5, 0.0, 0.0664], ["N", 0.6667, 0.3333, 0.0664], ["N", 0.8333, 0.6667, 0.0664], ["N", 0.8333, 0.1667, 0.0664], ["Ga", 0.0, 0.5, 0.1065], ["Ga", 0.1667, 0.8333, 0.1065], ["Ga", 0.0, 0.0, 0.1065], ["Ga", 0.1667, 0.3333, 0.1065], ["Ga", 0.3333, 0.6667, 0.1065], ["Ga", 0.3333, 0.1667, 0.1065], ["Ga", 0.5, 0.5, 0.1065], ["Ga", 0.6667, 0.8333, 0.1065], ["Ga", 0.5, 0.0, 0.1065], ["Ga", 0.6667, 0.3333, 0.1065], ["Ga", 0.8333, 0.6667, 0.1065], ["Ga", 0.8333, 0.1667, 0.1065], ["N", 0.1667, 0.6667, 0.1196], ["N", 0.3333, 1.0, 0.1196], ["N", 0.1667, 0.1667, 0.1196], ["N", 0.3333, 0.5, 0.1196], ["N", 0.5, 0.8333, 0.1196], ["N", 0.5, 0.3333, 0.1196], ["N", 0.6667, 0.6667, 0.1196], ["N", 0.8333, 1.0, 0.1196], ["N", 0.6667, 0.1667, 0.1196], ["N", 0.8333, 0.5, 0.1196], ["N", 0.0, 0.8333, 0.1196], ["N", 1.0, 0.3333, 0.1196], ["Ga", 0.1667, 0.6667, 0.1597], ["Ga", 0.3333, 1.0, 0.1597], ["Ga", 0.1667, 0.1667, 0.1597], ["Ga", 0.3333, 0.5, 0.1597], ["Ga", 0.5, 0.8333, 0.1597], ["Ga", 0.5, 0.3333, 0.1597], ["Ga", 0.6667, 0.6667, 0.1597], ["Ga", 0.8333, 1.0, 0.1597], ["Ga", 0.6667, 0.1667, 0.1597], ["Ga", 0.8333, 0.5, 0.1597], ["Ga", 0.0, 0.8333, 0.1597], ["Ga", 1.0, 0.3333, 0.1597], ["N", 0.0, 0.5, 0.1728], ["N", 0.1667, 0.8333, 0.1728], ["N", 0.0, 0.0, 0.1728], ["N", 0.1667, 0.3333, 0.1728], ["N", 0.3333, 0.6667, 0.1728], ["N", 0.3333, 0.1667, 0.1728], ["N", 0.5, 0.5, 0.1728], ["N", 0.6667, 0.8333, 0.1728], ["N", 0.5, 0.0, 0.1728], ["N", 0.6667, 0.3333, 0.1728], ["N", 0.8333, 0.6667, 0.1728], ["N", 0.8333, 0.1667, 0.1728], ["Ga", 0.0, 0.5, 0.2129], ["Ga", 0.1667, 0.8333, 0.2129], ["Ga", 0.0, 0.0, 0.2129], ["Ga", 0.1667, 0.3333, 0.2129], ["Ga", 0.3333, 0.6667, 0.2129], ["Ga", 0.3333, 0.1667, 0.2129], ["Ga", 0.5, 0.5, 0.2129], ["Ga", 0.6667, 0.8333, 0.2129], ["Ga", 0.5, 0.0, 0.2129], ["Ga", 0.6667, 0.3333, 0.2129], ["Ga", 0.8333, 0.6667, 0.2129], ["Ga", 0.8333, 0.1667, 0.2129], ["N", 0.1667, 0.6667, 0.226], ["N", 0.3333, 1.0, 0.226], ["N", 0.1667, 0.1667, 0.226], ["N", 0.3333, 0.5, 0.226], ["N", 0.5, 0.8333, 0.226], ["N", 0.5, 0.3333, 0.226], ["N", 0.6667, 0.6667, 0.226], ["N", 0.8333, 1.0, 0.226], ["N", 0.6667, 0.1667, 0.226], ["N", 0.8333, 0.5, 0.226], ["N", 0.0, 0.8333, 0.226], ["N", 1.0, 0.3333, 0.226], ["H", 0.3333, 1.0, 0.247], ["H", 0.1667, 0.1667, 0.247], ["H", 0.3333, 0.5, 0.247], ["H", 0.5, 0.8333, 0.247], ["H", 0.6667, 0.6667, 0.247], ["H", 0.6667, 0.1667, 0.247], ["H", 0.8333, 0.5, 0.247], ["H", 0.0, 0.8333, 0.247], ["H", 1.0, 0.3333, 0.247], ["N", 0.3044, 0.1301, 0.9588], ["Si", 0.6295, 0.8236, 0.7299], ["Si", 0.1664, 0.8181, 0.6859], ["N", 0.9473, 0.3502, 0.9125], ["O", 0.0209, 0.9115, 0.7964], ["La", 0.4405, 0.235, 0.8431], ["O", 0.6933, 0.1369, 0.6547], ["N", 0.098, 0.1309, 0.7361], ["O", 0.8133, 0.2573, 0.7472], ["O", 0.2425, 0.9995, 0.8431], ["La", 0.0187, 0.2142, 0.6479], ["O", 0.9878, 0.0199, 0.6673], ["La", 0.0378, 0.2927, 0.7521], ["O", 0.0283, 0.3306, 0.6893], ["O", 0.3241, 0.7934, 0.9187], ["O", 0.6277, 0.4996, 0.7741], ["N", 0.8449, 0.6376, 0.8245], ["O", 0.3405, 0.1756, 0.6146], ["La", 0.1196, 0.7743, 0.8157], ["N", 0.2727, 0.5094, 0.8144], ["N", 0.8286, 0.4653, 0.6683], ["O", 0.4065, 0.5115, 0.9148], ["O", 0.1019, 0.2335, 0.7955], ["O", 0.8388, 0.8214, 0.9206], ["N", 0.37, 0.7811, 0.8354], ["La", 0.943, 0.933, 0.7115], ["O", 0.1006, 0.5739, 0.8455], ["La", 0.6159, 0.5277, 0.7231], ["O", 0.6663, 0.3447, 0.959], ["Si", 0.3269, 0.4995, 0.6294], ["La", 0.9227, 0.1304, 0.9332], ["Si", 0.8592, 0.6199, 0.6825], ["La", 0.2676, 0.5243, 0.6946], ["O", 0.9883, 0.0081, 0.6127], ["N", 0.7196, 0.6421, 0.6752], ["O", 0.8335, 0.6718, 0.9642], ["O", 0.3741, 0.6354, 0.6496], ["N", 0.1734, 0.8347, 0.9608], ["La", 0.9284, 0.3488, 0.8665], ["O", 0.8409, 0.6655, 0.6138], ["O", 0.6633, 0.998, 0.9053], ["O", 0.4665, 0.5068, 0.6143], ["Si", 0.5079, 0.3347, 0.7814], ["N", 0.5793, 0.2529, 0.8004], ["La", 0.5907, 0.4234, 0.6468], ["Si", 0.1558, 0.9758, 0.9501], ["O", 0.7424, 0.7764, 0.7416], ["O", 0.7432, 0.388, 0.8589], ["O", 0.7955, 0.1575, 0.9628], ["O", 0.7405, 0.862, 0.8235], ["La", 0.6278, 0.917, 0.8539], ["O", 0.207, 0.698, 0.6924], ["O", 0.6297, 0.8345, 0.615], ["La", 0.2703, 0.9055, 0.8823], ["Si", 0.9772, 0.853, 0.9017], ["La", 0.2052, 0.0991, 0.7729], ["O", 0.2039, 0.2612, 0.8445], ["O", 0.3235, 0.6857, 0.9638], ["Si", 0.8424, 0.8188, 0.9547], ["Si", 0.4394, 0.5476, 0.882], ["O", 0.5741, 0.8757, 0.7563], ["O", 0.1531, 0.8881, 0.715], ["La", 0.7924, 0.8195, 0.6416], ["O", 0.5541, 0.1236, 0.7136], ["N", 0.2009, 0.482, 0.6063], ["N", 0.7032, 0.8302, 0.9634], ["N", 0.4461, 0.2456, 0.751], ["O", 0.9886, 0.5901, 0.7818], ["O", 0.841, 0.1851, 0.611], ["O", 0.4973, 0.6705, 0.7197], ["O", 0.4294, 0.1321, 0.8944], ["La", 0.4338, 0.8667, 0.6412], ["O", 0.5742, 0.7058, 0.8799], ["La", 0.7826, 0.7434, 0.7905], ["Si", 0.319, 0.8271, 0.9516], ["N", 0.1318, 0.982, 0.9146], ["La", 0.7579, 0.6123, 0.8651], ["La", 0.7792, 0.2573, 0.6967], ["O", 0.2985, 0.9497, 0.6699], ["La", 0.3711, 0.6965, 0.7802], ["N", 0.3718, 0.3181, 0.8013], ["La", 0.9967, 0.0448, 0.8355], ["La", 0.1789, 0.4971, 0.9306], ["La", 0.5552, 0.7893, 0.9275], ["La", 0.0839, 0.6696, 0.7418], ["O", 0.7213, 0.9435, 0.7076], ["N", 0.7116, 0.3393, 0.6146], ["O", 0.8696, 0.6172, 0.7166], ["La", 0.8126, 0.4283, 0.8087], ["O", 0.2978, 0.546, 0.8709], ["Si", 0.6991, 0.1845, 0.6231], ["N", 0.4782, 0.9606, 0.9601], ["O", 0.2, 0.5332, 0.7432], ["O", 0.4857, 0.3594, 0.6892], ["Si", 0.2436, 0.344, 0.8146], ["La", 0.3624, 0.1461, 0.7079], ["La", 0.8714, 0.5096, 0.9355], ["O", 0.8465, 0.1268, 0.8503], ["O", 0.2598, 0.3708, 0.6518], ["La", 0.5817, 0.1087, 0.7594], ["O", 0.2613, 0.8237, 0.7746], ["N", 0.0005, 0.9619, 0.9632], ["La", 0.5995, 0.1426, 0.9307], ["N", 0.1531, 0.3059, 0.9537], ["O", 0.5529, 0.0509, 0.6101], ["N", 0.2215, 0.8091, 0.6141], ["O", 0.9711, 0.7014, 0.8992], ["O", 0.9384, 0.885, 0.8719], ["La", 0.9743, 0.5672, 0.6312], ["Si", 0.2649, 0.6061, 0.8411], ["La", 0.1678, 0.9817, 0.6333], ["O", 0.4876, 0.4428, 0.8694], ["O", 0.0236, 0.5153, 0.9636], ["N", 0.0142, 0.7545, 0.6679], ["La", 0.3257, 0.2522, 0.921]]}, "definitions": "The barrier for holes is the channel's valence edge less the insulator's, and that for electrons is the insulator's conduction edge less the channel's. By our own rule, the glass's valence edge passes over one filled level for every 20 anions, which in oxides usually puts it 0.2 to 0.7 eV under the highest, and with nitrogen can put it further. Its conduction edge passes over up to as many empty levels that are spread over fewer than ten atoms.", "run_times": ["r²SCAN and HSE06 on the channel's crystal (4 atoms): 11 s on 16 vCPUs (Intel Xeon).", "melt, quench and vibrations of the glass with PET-MAD, 6 runs (97 atoms): 1,858 to 2,041 s each on 4 vCPUs (AMD EPYC).", "r²SCAN relaxation of the glass in the DFT code, 6 runs (97 atoms): 302 to 927 s each on 16 vCPUs (Intel Xeon).", "levels of the glass in the DFT code, once with HSE06 and twice with dielectric-dependent PBE0, 6 runs (97 atoms): 361 to 512 s each on 16 vCPUs (Intel Xeon).", "melt and quench of the insulator on the channel with PET-MAD, 10 runs (283 atoms): 1,113 to 5,206 s each on 16 vCPUs (AMD EPYC).", "r²SCAN relaxation of the stack in the DFT code, 10 runs (373 atoms): 660 to 1,631 s each on 16 vCPUs (Intel Xeon)."]}